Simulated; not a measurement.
{"series": "BH3* → BH2* + H* on Ir(211)", "what_changes": "the layer that covers the face", "about": "These values are gathered from the members' own records, and the series may have further members that aren't given here. A pair of members is compared in the methods that have both. The methods disagree on it if two put it in opposite orders, each by more than any stated margin, and it's otherwise too close to tell if one is within that margin. Signs are counted likewise. A percentage is null where the mean size is within the margin. Agreement between methods doesn't show that they're right.", "quantities": [{"quantity": "the top above the free molecule, in eV", "methods_and_checks": ["Plane-wave PAW DFT. rev-vdW-DF2 made the structures and vibrations, from starts that learned potentials proposed, and r²SCAN+rVV10, optB88-vdW and RPBE are single points on those structures. optB88-vdW is close kin to rev-vdW-DF2, so their agreement shows little. RPBE has no dispersion, so it binds large fragments too weakly, to the slab and to each other. A star marks what is adsorbed. Energies are electronic, with no zero-point energy unless they say so. PET-MAD ran with D3 dispersion. A covered cell keeps its whole layer, and no barrier to getting through that is counted. Against 15 barriers of small molecules on Ru, Rh, Ir and NiAl, derived from measurements (three are those of functionals that match molecular beams, one of them RPBE), the mean absolute error was 0.41 eV (46% of the mean size) in rev-vdW-DF2, 0.50 (55%) in r²SCAN+rVV10, 0.35 (39%) in optB88-vdW and 0.16 (18%) in RPBE. On average rev-vdW-DF2 put the 7 from the gas 0.56 eV (77%) too low, the 5 splittings on the surface 0.29 eV (31%) too low and the 3 recombinations 0.28 eV (22%) too high. In rev-vdW-DF2, 29 differences between them of over 0.2 eV (0.87 on average) were 58% off, and 86% had the right sign. So rev-vdW-DF2 missed our pass mark (0.2 eV and 25%, with differences under 50% off and 85% right in sign). RPBE met it. Trends between faces are barely tested. No measured case had a halogen, a precursor or a large ligand, or was on Mo or a silicide. That check is of clean faces. Among spectators only two values were checked, water's binding among O on Ru and CO's barrier to burning among O on Rh (with 0.44 of a layer, against the measured 0.5), and the mean absolute error was 0.18 eV (20% of the mean size) in rev-vdW-DF2, 0.33 (37%) in r²SCAN+rVV10, 0.18 (21%) in optB88-vdW and 0.27 (30%) in RPBE. These are too few for a pass."], "members": [{"member": "acac*, 3 in the cell, or 1.6 a nm² (acac is acetylacetonate, C5H7O2)", "note": "On the lowest proposed path DFT found no saddle, and its start relaxed straight to the products. Its own record lists doubts. ", "r²SCAN+rVV10": -3.06, "optB88-vdW": -2.44, "RPBE": -2.27}, {"member": "hfac*, 3 in the cell, or 1.6 a nm² (hfac is hexafluoroacetylacetonate, C5HO2F6)", "note": "On the lowest proposed path DFT found no saddle, and its start relaxed straight to the products. Its own record lists doubts.", "r²SCAN+rVV10": -3.17, "optB88-vdW": -2.4, "RPBE": -1.96}, {"member": "B*, 4 in the cell, or 3.7 a nm²", "note": "In DFT a rough band between a minimum of the reactants and one of the products showed no saddle above both, so the top is the highest minimum on it. Its own record lists doubts.", "rev-vdW-DF2": -2.92, "r²SCAN+rVV10": -3.27, "optB88-vdW": -2.68, "RPBE": -2.4}, {"member": "F*, 16 in the cell, or 14.6 a nm²", "note": "The saddle's mode hardly changes the reacting B–H distance, so it's mainly another motion, such as a turn, a slide or an approach to the slab. Its own record lists doubts. ", "r²SCAN+rVV10": -1.98, "optB88-vdW": -1.17, "RPBE": -0.38}]}]}